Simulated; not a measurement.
{"formula": "KPbMgCl6", "space_group": "P-31c", "property": "magnetic ground state among collinear orders", "method": {"name": "r²SCAN+rVV10", "program": "dft", "known_error": "On insulators without a U in our tests, it told rightly whether a magnet has a net moment or is an antiferromagnet in 124 of 135, missed measured ordered moments by 0.4 μB on average, and gave an order to 9 of 22 that really have none. Its competing phases and elements may have used any of our builds. Put on one zero, their energies agreed within 0.13 meV per atom in nine of ten, but about one magnetic run in fifty ended in another state."}, "notes": ["The moments are spins alone, and a site's is that within a sphere whose radius is about 0.4 of its atom's shortest bond.", "The values with spin–orbit coupling rest on a further run, with no atom moved and the spins started along c. All the others leave it out."], "caution": "Some of these results are doubtful; see the notes after them.", "structure": {"cell": {"a": 6.757, "c": 13.187}, "sites": [["K", "2b", 0, 0, 0], ["Pb", "2c", "1/3", "2/3", 0.25], ["Mg", "2d", "2/3", "1/3", 0.25], ["Cl", "12i", 0.023, 0.3811, 0.6372]], "relaxed_in": "r²SCAN+rVV10", "starting_structure": "a calculated one from the Alexandria database"}, "values": {"magnetic_order": "antiferromagnetic", "kind_of_order_is_decided_in_this_method": false, "net_moment_μB_per_formula_unit": 0.0, "site_moments_μB": {"Pb": [0.19, -0.19], "Cl": [0.1, -0.1]}, "with_spin_orbit": {"sizes_of_spin_moments_μB": {"Pb": 0.19}}, "without_it_on_the_same_k_points": {"sizes_of_spin_moments_μB": {"Pb": 0.19}}, "list_of_orders": [{"order": "the ground state's order (spins opposed in 2/3 of the Pb–Pb pairs at 6.76 Å and 1/3 at 7.66 Å)", "energy_meV_per_magnetic_atom": -0.1}, {"order": "spins opposed in 2/3 of the Pb–Pb pairs at 6.76 Å and half at 7.66 Å", "energy_meV_per_magnetic_atom": -0.1}, {"order": "spins opposed in 2/3 of the Pb–Pb pairs at 6.76 Å and 2/3 at 7.66 Å", "energy_meV_per_magnetic_atom": -0.1}, {"order": "spins opposed in none of the Pb–Pb pairs at 6.76 Å and all at 7.66 Å", "energy_meV_per_magnetic_atom": 0.0}, {"order": "parallel spins", "energy_meV_per_magnetic_atom": 0}]}, "ground_state": {"method": "r²SCAN+rVV10", "program": "dft", "energy_above_hull_meV_per_atom": 74}, "notes_on_the_results": {"notes": ["By their coarse meshes of k-points, the list's energies can be several meV off.", "The magnetic order is undecided, since the lowest states are too close to rank with confidence. One of them has a net moment of 1.0 μB per formula unit, and the values are for another. Spins are parallel out to 3.46 Å, and opposed in 2/3 of the Cl–Cl pairs at 3.50 Å and in 2/3 at 3.74 Å. With its spins parallel, the net moment is 1.00 μB per formula unit, which counts the spin outside the spheres too.", "This is the lowest state found from seven collinear starts. The list's distances and energies, per Pb or Cl atom, are from rougher runs with fewer k-points, on the structure relaxed from parallel spins. With the full k-points, and relaxed only where that promised a gain, this state lies 0.1 meV per Pb or Cl atom below parallel spins. Relaxing this order promised next to no gain, so its structure is the one to which the parallel start relaxed. The gap depends on the order: in r²SCAN+rVV10 and on the same k-points, another state, with a net moment of 1.0 μB per formula unit, has a gap that is 0.14 eV narrower. The list leaves out further states, from 0.0 up.", "The ground state's band edges weren't searched for again with spin–orbit coupling, so its gap with that may be too wide.", "In r²SCAN+rVV10, a gap as narrow as this crystal's is often half the real one, or less.", "By the formula's charges, its Pb has a partly filled s shell, so in the real crystal those ions may split into two valences, and have no moments. In our tests the lowest forms of BaBiO₃, SrBiO₃ and BiO₂ had two Bi sites and no moments."]}}